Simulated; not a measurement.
{"formula": "SnSbP2", "space_group": "R-3m", "property": "relaxed structure and formation energy", "method": {"name": "r²SCAN", "program": "dft", "known_error": "On compounds other than oxides and halides in our tests, it missed measured formation enthalpies by 0.06 eV per atom and volumes by 1.6% on average. Its competing phases and elements may have used any of our builds. Put on one zero, their energies agreed within 0.13 meV per atom in nine of ten, but about one magnetic run in fifty ended in another state."}, "notes": ["A learned potential took the relaxation's first steps, and DFT finished it. No distortion of lower symmetry was looked for, except any that an order of spins or orbitals brings, so the crystal may be unstable against one.", "The values with spin–orbit coupling rest on a further run, with no atom moved. All the others leave it out.", "The hull is built from a list of measured and predicted phases of these elements, in the same method. Most of those were relaxed by a learned potential and then loosely by DFT, which in a few left the potential's cell as it was.", "The states at the Fermi level are averaged over about 0.1 eV.", "Our list of phases has no other structure of this formula, so none was compared.", "r²SCAN puts grey tin, the reference for Sn, about 0.1 eV per atom too far below white tin, the metal (against the real difference in Mehl et al., arXiv:2010.07168). So a metal's formation energy can be about 0.1 eV too high for each Sn atom, as our fit to measured intermetallics also finds, with a wide scatter. That changes its energy above the hull only where elemental Sn is a competing phase."], "structure": {"cell": {"a": 3.948, "c": 19.328}, "sites": [["Sn", "3a", 0, 0, 0], ["Sb", "3b", 0, 0, 0.5], ["P", "6c", 0, 0, 0.2504]], "relaxed_in": "r²SCAN", "before_relaxation": {"source": "a calculated one from the Alexandria database", "space_group": "R-3m", "cell": {"a": 3.984, "c": 19.291}, "sites": [["Sn", "3a", 0, 0, 0], ["Sb", "3b", 0, 0, 0.5], ["P", "6c", 0, 0, 0.2499]]}}, "values": {"formation_energy_eV_per_atom": 0.094, "energy_above_hull_meV_per_atom": 123, "cohesive_energy_eV_per_atom": 3.05, "band_gap_eV": 0.0, "states_at_fermi_level_per_eV_per_atom": 0.47, "unenhanced_sommerfeld_coefficient_mJ_per_K2_per_mol_of_atoms": 1.1, "density_g_per_cm3": 5.77, "volume_Å3_per_atom": 21.74, "magnetic_order": "none", "formation_energy_with_spin_orbit_eV_per_atom": 0.101, "band_gap_with_spin_orbit_eV": 0.0, "states_at_fermi_level_with_spin_orbit_per_eV_per_atom": 0.49, "dimensions_of_bonding": 3, "is_polar": false, "nearest_neighbours_Å": {"Sn–P": 2.79, "Sb–P": 2.8}, "neighbours": {"Sn": "6 P at 2.79 Å [SnP₆ octahedron]", "Sb": "6 P at 2.80 Å [SbP₆ octahedron]", "P": "3 Sn at 2.79 Å and 3 Sb at 2.80 Å"}, "shortest_distances_of_other_pairs_Å": {"Sn–Sb": 3.95, "Sn–Sn": 3.95, "Sb–Sb": 3.95}, "lowest_mixture_of_other_formulas": [{"formula": "SnP2", "space_group": "Pa-3", "share_of_atoms": 0.75, "formation_energy_eV_per_atom": -0.038, "structure_is_by_analogy": true}, {"formula": "Sb", "share_of_atoms": 0.25}], "energy_above_that_mixture_meV_per_atom": 123}, "notes_on_the_results": {"notes": ["Through its 6 P, Sn shares edges with 6 Sn and 6 Sb, and corners with 6 Sb. Through its 6 P, Sb shares edges with 6 Sn and 6 Sb, and corners with 6 Sn.", "The formation energy is relative to grey Sn, rhombohedral Sb and black P (measured enthalpies usually start from red P or else from white P, which lies higher).", "No moments survive from a start with parallel spins."]}, "run_times": {"relaxation_and_ground_state": ["The learned potential PET-MAD, first guess at the structure, which DFT may not use (4 atoms): 12 s on 4 vCPUs (AMD EPYC).", "r²SCAN single point, 3 runs (4 atoms): from 4 s (392 k-points, light settings) to 10 s (108 k-points, spin-polarised) on 4 vCPUs, summing to 19 s.", "r²SCAN relaxation (4 atoms, 500 k-points, 4 steps): 15 s on 4 vCPUs (Intel Xeon).", "r²SCAN relaxation (4 atoms, 2,916 k-points, 4 steps): 20 s on 16 vCPUs (Intel Xeon).", "r²SCAN single point with band energies (4 atoms, 500 k-points, bands at 266 k-points): 8 s on 4 vCPUs (AMD EPYC).", "r²SCAN single point with density of states (4 atoms, 1,728 k-points): 12 s on 4 vCPUs (AMD EPYC).", "r²SCAN+SOC single point with density of states (4 atoms, 1,728 k-points): 20 s on 16 vCPUs (Intel Xeon).", "Together these used 15 vCPU-minutes."]}}